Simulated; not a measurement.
{"formula": "ZnMoO4", "space_group": "C2/m", "property": "Bader charges", "method": {"name": "r²SCAN, with Bader's analysis of the density", "program": "our DFT code", "known_error": "In our tests on over 100 crystals, our DFT code's and VASP's mean charges of an element differed by 0.01 e in the median, and by about 0.3 e at most, in perchlorates, where our DFT code's match a calculation with all the electrons."}, "notes": ["Sites are numbered by element in the order of the structure's list, and are given only where an element's atoms differ by 0.05 e or more.", "A Bader charge is not an oxidation state: in a salt it's usually smaller, and in an alloy it also counts how the atoms share the space.", "Our own script averages the atoms' charges, and gives any maximum of the density on a bond between two like atoms of a non-metal or metalloid to those atoms.", "The remaining notes are on the crystal's structure and ground state.", "In a wide-gap oxide of Ti, V, Nb, Ta, Mo or W, the gap in r²SCAN is typically 0 to 15% below the measured edge of absorption, by our tests."], "caution": "The crystal's structure or ground state is in some doubt; see the notes after the results.", "structure": {"cell": {"a": 10.301, "b": 9.296, "c": 7.025, "beta": 107.1}, "sites": [["Zn", "4g", 0, 0.1811, 0], ["Zn", "4i", 0.2025, 0, 0.3574], ["Mo", "4h", 0, 0.2496, 0.5], ["Mo", "4i", 0.2695, 0, 0.904], ["O", "4i", 0.141, 0, 0.0393], ["O", "4i", 0.1982, 0, 0.6435], ["O", "8j", 0.0414, 0.1526, 0.3026], ["O", "8j", 0.1347, 0.3444, 0.029], ["O", "8j", 0.1418, 0.3553, 0.6091]], "relaxed_in": "r²SCAN", "starting_structure": "a guess, made by putting other elements into another crystal's structure, and relaxing or resizing it with learned potentials"}, "values": {"mean_charges_e": {"Zn": 1.47, "Mo": 2.75, "O": -1.05}, "charges_of_unlike_sites_e": {"O1": -1.15, "O2": -1.06, "O3": -1.11, "O4": -1.0, "O5": -1.0}, "mean_basin_volumes_Å3": {"Zn": 8.8, "Mo": 10.9, "O": 15.1}}, "ground_state": {"method": "r²SCAN", "program": "our DFT code", "energy_above_hull_meV_per_atom": 14, "magnetic_order": "none"}, "notes_on_the_results": {"notes": ["The remaining notes are on the crystal's structure and ground state.", "The crystal lies 14 meV per atom above another structure of this formula, one from the Materials Project in space group P2/c.", "Another structure of this formula, a measured one (COD 1528282) in space group P-1, lies 13 meV per atom below the crystal."]}, "run_times": {"this_property": ["Our DFT code, r²SCAN single point with Bader charges (24 atoms, 120 k-points): 14 s on 16 vCPUs (AMD EPYC)."]}}